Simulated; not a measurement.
{"formula": "Sr2Pd4BiAs3", "space_group": "P-4m2", "property": "orbital make-up of the electronic states", "method": {"name": "r²SCAN, with Löwdin's projections of the states", "program": "our DFT code", "known_error": "In our tests on 61 crystals, our DFT code and VASP agreed within 0.05 eV on a centre and 1 point on a share nine times in ten, but another choice of orbitals often changes a share by 10 to 60% of itself, and typically moves a centre by 0.1 eV, or by 0.3 for an early metal's d and 0.7 for a metal's p."}, "notes": ["Our DFT code projects the states on free atoms' orbitals, made orthogonal by Löwdin's method, and our own script averages over energy, so counts and shares are approximate.", "A shell's centre is the mean energy of the middle 80% of its filled states, over all its element's atoms, and its marks are the means around their 10% and 90% points. Its count includes its share of the bonds, so a formally empty shell has one too.", "Energies are from the Fermi level, and states are counted down to −12 eV, or −17 for Bi 6s, Bi 6p, As 4s and As 4p. A shell may have gaps between its marks, so its centre is a mean and needn't be a level. Weight in a distant band can pull a mark far out, and the centre too.", "Densities of states are of both spins, and are converged to about 5%, except beside narrow peaks and in dips. Those at the Fermi level are averaged over about 0.1 eV, so beside a steep edge they take in its tail.", "The rest of the states lies in shells that aren't named, such as most elements' outer s, or in no orbital, as between the atoms. Most metals' empty p shells aren't projected on, so their neighbours' counts and shares take in part of that weight.", "The empty d shell of Sr is projected on for the shares, and not for the counts.", "The d shell of Sr is wide enough to take in part of the neighbours' states, so its weight at the Fermi level can be too high.", "These states are calculated without spin–orbit coupling, which would split Bi 6p."], "structure": {"cell": {"a": 4.478, "c": 10.61}, "sites": [["Sr", "2g", 0, 0.5, 0.2337], ["Pd", "1a", 0, 0, 0], ["Pd", "1b", 0.5, 0.5, 0], ["Pd", "2g", 0, 0.5, 0.6467], ["Bi", "1c", 0.5, 0.5, 0.5], ["As", "1d", 0, 0, 0.5], ["As", "2g", 0, 0.5, 0.8786]], "relaxed_in": "r²SCAN", "starting_structure": "a calculated one from the Alexandria database"}, "values": {"filled_shells": {"Pd 4d": {"electrons_per_atom": 9.4, "centre_eV": -3.2, "lower_mark_eV": -4.8, "upper_mark_eV": -1.5}, "Bi 6s": {"electrons_per_atom": 1.8, "centre_eV": -11.17, "lower_mark_eV": -12.9, "upper_mark_eV": -4.0}, "Bi 6p": {"electrons_per_atom": 3.3, "centre_eV": -3.47, "lower_mark_eV": -6.6, "upper_mark_eV": -0.7}, "As 4s": {"electrons_per_atom": 1.7, "centre_eV": -11.25, "lower_mark_eV": -12.1, "upper_mark_eV": -5.4}, "As 4p": {"electrons_per_atom": 3.9, "centre_eV": -3.43, "lower_mark_eV": -5.4, "upper_mark_eV": -0.5}}, "states_at_the_fermi_level_per_eV_per_atom": 0.45, "mean_states_per_eV_per_atom_in_ranges_from_the_fermi_level": {"−1.5 to 0 eV": 0.58, "−0.3 to 0 eV": 0.53, "0 to 0.3 eV": 0.44, "0 to 1.5 eV": 0.34}, "shares_at_the_fermi_level_percent": {"As 4p": 34, "Pd 4d": 31, "Sr 4d": 14, "Bi 6p": 8, "As 4s": 4, "Bi 6s": 1, "the rest": 7}, "states_at_the_fermi_level_per_eV_per_atom_of_its_element": {"Sr 4d": 0.32, "Pd 4d": 0.35, "Bi 6s": 0.043, "Bi 6p": 0.38, "As 4s": 0.057, "As 4p": 0.52}}, "ground_state": {"method": "r²SCAN", "program": "our DFT code", "energy_above_hull_meV_per_atom": 66, "magnetic_order": "none"}, "notes_on_the_results": {"notes": ["Within 1.5 eV of the Fermi level the density of states, per eV and atom and averaged over about 0.1 eV, is highest (0.81) at −0.95 eV. Within 1.5 eV of the Fermi level it is lowest (0.17) at the upper end of that range."]}, "run_times": {"this_property": ["Our DFT code, r²SCAN single point with density of states, 2 runs (10 atoms, 256 k-points, 1,575-point k-mesh for the density of states): 37 to 39 s each on 16 vCPUs (AMD EPYC).", "Of these, the runs added for the analysis of the shells (methods run: r²SCAN) used 10 vCPU-minutes.", "Of these, the runs added for the analysis of the Fermi level (methods run: r²SCAN) used 9.9 vCPU-minutes.", "A calculation may also rest on runs that weren't added for it."]}}